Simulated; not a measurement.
{"formula": "Cs2SrPuCl6", "space_group": "Pmmn", "property": "magnetic ordering temperature, exchange couplings and magnons", "method": {"name": "r²SCAN+U (U = 1 eV on Pu) fit to collinear orders' energies, with a classical Monte Carlo", "program": "The DFT code and UppASD 6.0.2", "known_error": "Our tests had too few crystals with such spins to give its error."}, "notes": ["These values belong to the calculated collinear order, which may well not be the real one, and another order would have others.", "The couplings are from the energies of collinear orders, with the relaxed crystal held. 13 runs were made, in cells of up to 40 atoms. The k-meshes have 16 to 36 points.", "The Curie–Weiss temperature is much rougher than an ordering temperature, and can have the wrong sign where couplings compete.", "With the same couplings, quantum spins S would have mean-field and Curie–Weiss temperatures (S + 1)/S times as large as these classical ones.", "With a U the couplings and magnons may still be too strong. Classical spins order too low, which can hide that in the temperature.", "The remaining notes are on the crystal's structure and ground state.", "In our tests, r²SCAN+U put plutonium's dihalides, Pu₂Cl₅ and Pu₂Br₅ 40 to 110 meV per atom below mixtures of the metal and the trihalide. That is doubtful, since a study of the phase diagram of Pu and PuCl₃ found no lower chloride (Los Alamos report LADC-5728).", "The ground state's two gaps alone don't show whether spin–orbit coupling has inverted the bands.", "With spin–orbit coupling a gap in r²SCAN+U is usually too narrow, unless the bands are inverted, so it needn't be nearer the real one than the gap without.", "r²SCAN+U can choose the wrong magnetic order, or give one to a crystal that really has none."], "caution": "Some of these results are doubtful; see the notes after them.", "structure": {"origin_choice": 2, "cell": {"a": 7.988, "b": 11.33, "c": 8.059}, "sites": [["Cs", "4e", 0.25, -0.0086, 0.2324], ["Sr", "2a", 0.25, 0.25, 0.7556], ["Pu", "2b", 0.25, 0.75, 0.7414], ["Cl", "4e", 0.25, 0.5002, 0.7679], ["Cl", "4f", 0.5002, 0.25, 0.0065], ["Cl", "4f", 0.507, 0.25, 0.5134]], "relaxed_in": "r²SCAN+U (U = 1 eV on Pu)", "starting_structure": "a calculated one from the Alexandria database"}, "values": {"curie_temperature_K": null}, "ground_state": {"method": "r²SCAN+U", "program": "dft", "energy_above_hull_meV_per_atom": 17, "magnetic_order": "ferromagnetic", "kind_of_order_is_decided_in_this_method": false}, "notes_on_the_results": {"notes": ["The fit is too poor for any of the figures below to be given as a value. Such a misfit comes from couplings of more than two spins, from orbitals that are filled differently in different orders, or from longer couplings than could be fitted.", "They are fitted to E = −Σ J e·e over pairs of unit vectors, so a positive J favours parallel spins. There are 4 couplings, out to 8.1 Å, which take in those of longer bonds. Of the couplings, 1 is too small to tell from none, and taken as none. The fit misses the energies by 0.05 meV per spin, where those energies span 0.57 meV per spin. The spins are Pu 6.0 μB, by the orders' net moments. Spin–orbit coupling is left out, and the functional describes the f moments of Pu badly, so what follows may be far from the truth.", "The chief couplings in meV, each with the first atom's number of such neighbours: Pu–Pu +0.04 (4 at 7.95 Å), +0.10 (2 at 8.06 Å), +0.08 (4 at 8.09 Å).", "All of one atom's couplings add up to: Pu +0.67 meV.", "In the model this order is stable against every small turn, so no spiral, canting or other order lies lower.", "In a classical Monte Carlo (UppASD) it orders at 2.0 K, against 2.6 K in mean field. The Curie–Weiss temperature is +2.6 K for these classical spins.", "Magnons, by UppASD's linear spin-wave theory without anisotropy: their band is 0.35 meV wide, and the stiffness D of ħω = Dq² is 2.2 meV Å², the geometric mean of three principal values that run from 1.2 to 3.3. That is an exchange stiffness A of 0.01 pJ/m.", "The remaining notes are on the crystal's structure and ground state.", "The lowest calculated mixture of competing phases rests on the fitted energy of Pu, with which that metal's compounds can be off by 1 eV for each of its atoms. Alloys and other metal-rich compounds of Pu are left out in r²SCAN+U, and one of them might lower the mixture.", "The ground state's moments on plutonium are the spins alone, without the orbital moments that spin–orbit coupling brings. The real moments on plutonium, and their order, may be quite different, or they may vanish.", "The magnetic order is undecided, since the lowest states are too close to rank with confidence. The spins lie 7.9 Å or more apart and hardly couple, so they would be paramagnetic at all but the lowest temperatures.", "The gap depends on the order: in r²SCAN+U and on the same k-points, another state, with opposed spins and no net moment, has a gap that is 0.06 eV wider."]}, "run_times": {"this_property": ["r²SCAN+U single point, 13 runs (spin-polarised): from 19 s (20 atoms, 36 k-points) to 80 s (40 atoms, 18 k-points) on 16 vCPUs (AMD EPYC), summing to 10 min.", "UppASD, classical Heisenberg Monte Carlo temperature scan with the model's ground state and spin waves (2 spins and 10 couplings per cell, supercells of some thousands of spins): 20 s on 16 vCPUs (AMD EPYC).", "Together these used 2.8 vCPU-hours."]}}